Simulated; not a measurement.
{"formula": "SrZnGa3", "space_group": "I4mm", "property": "optical response and colour of a metal", "method": {"name": "r²SCAN", "program": "dft", "known_error": "In our tests on 21 metals, its reflectance near 633 nm missed the measured one by 4 percentage points in the median, but by 19 to 28 in copper, TiN and AuAl₂, and in an earlier test by 38 in VN."}, "notes": ["The spectrum is that of independent particles, without local fields or spin–orbit coupling. The free electrons' damping isn't calculated, but taken as 0.1 eV. The transitions between bands are smeared by 0.1 eV, and their lifetimes, which would smooth peaks and dips, are left out.", "A reflectance is a flat surface's at normal incidence, and the colour is that of its mirror reflection in daylight. They and ε are means over polarisations. The film is free-standing and has that mean ε, and the sunlight is AM1.5G. The sphere is far smaller than the wavelength, and a value for a range is a mean over photon energy. The dip is the lowest clear local minimum from 390 to 750 nm, and its place is only rough.", "The lowest plasmon is taken as the first energy at which ε₁ rises through zero with an ε₂ under 2, or under 5 if that zero is sharp. The strongest peak of energy loss can lie far higher. Over 8 eV ε₁ often grazes zero, so the plasmon can be many eV wide, and another zero could have counted. Its energy hasn't been tested against measurement."], "values": {"unscreened_plasma_energy_of_free_electrons_eV": 5.74, "least_unscreened_plasma_energy_over_polarisations_eV": 4.18, "polarisation_of_plasmon_and_onset": "across c", "lowest_plasmon_eV": 12.77, "interband_onset_eV": null, "reflectance_percent": {"450 nm": 54, "550 nm": 58, "633 nm": 62, "650 nm": 62}, "permittivity_at_633_nm": {"ε1": -4.5, "ε2": 24}, "dip_in_reflectance": {"wavelength_nm": 460, "reflectance_percent": 54}, "interband_ε2": {"0.5 eV": 30, "0.75 eV": 21, "1 eV": 15, "1.25 eV": 13, "1.5 eV": 19, "2 eV": 22, "3 eV": 22, "5 eV": 5.2}, "plasmonic_quality_−ε1/ε2_at_633_nm": 0.19, "colour_CIELAB": {"L*": 81, "a*": 2, "b*": 4, "C*": 4}, "sunlight_absorbed_by_an_opaque_piece_percent": 38, "daylight_through_a_10_nm_film_percent": 21, "width_of_hyperbolic_range_eV": 0.0, "absorption_of_a_small_sphere_in_water_um2_per_um3": {"400 to 700 nm": 12, "700 to 1350 nm": 5.4}, "mean_interband_ε2_from_800_to_2500_nm": 18}, "structure": {"cell": {"a": 4.304, "c": 11.014}, "sites": [["Sr", "2a", 0, 0, 0], ["Zn", "2a", 0, 0, 0.3853], ["Ga", "2a", 0, 0, 0.6142], ["Ga", "4b", 0, 0.5, 0.2534]], "relaxed_in": "r²SCAN", "starting_structure": "a guess, made by putting other elements into another crystal's structure, and relaxing or resizing it with learned potentials"}, "ground_state": {"method": "r²SCAN", "program": "dft", "energy_above_hull_meV_per_atom": 4, "magnetic_order": "none"}, "notes_on_the_results": {"notes": ["The free electrons' plasma energy is 5.74 eV (6.4 across c and 4.2 along c). The plasmon is given for light polarised across c, where the crystal conducts best. That polarisation's ε₁ first rises through zero at 1.40 eV, but with an ε₂ of 15 that is too damped to count as a plasmon. The lowest zero that is sharp, or has little loss, is the plasmon at 12.77 eV.", "Up to 8 eV, the mean ε₂ of the transitions between bands has a local peak of 33 at 1.7 eV. For light polarised across c, the ε₂ of the transitions between bands is already over 1 at 0.3 eV, the lowest energy that is looked at, so no onset is given. A clear window, in which it stays under 1 just above the plasmon, is looked for only where the plasmon lies under 5 eV.", "At 633 nm, by axis, ε is −12 + 23i across c and 9.8 + 24i along c. Depending on the polarisation, it reflects 67% across c and 52% along c, a contrast of 15 points.", "Between 0.5 and 5 eV, a small sphere of it in water absorbs with its most prominent peak at 1.36 eV, where its cross-section for each volume is 8.0 μm² per μm³ and ε is −2.9 + 15i for the polarisation that absorbs most. By 5 eV that cross-section has risen further, to 87. The sphere's plasmon needs ε₁ near −3.5 and a small ε₂.", "From 1.70 eV to 2.94 eV, ε₁ is negative for one polarisation and positive for another, and that is the widest of several such stretches. But to count as hyperbolic it has to be larger in size than ε₂ in both, and no such range is 0.05 eV wide. Within that stretch it comes nearest at 1.88 eV, where ε is −13 + 28i across c and 10 + 23i along c."]}, "run_times": {"this_property": ["r²SCAN single point with independent-particle optics (5 atoms, 576 k-points, 66 bands, k·p interpolation between the k-points): 46 s on 4 vCPUs (AMD EPYC)."]}}